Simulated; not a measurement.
{"formula": "MgCr4Se8", "space_group": "F-43m", "property": "band gap", "method": {"name": "HSE06, without phonons or spin–orbit coupling", "program": "dft", "known_error": "In our tests HSE06 left no gap in two magnets that are measured to have one of about 1 eV or more."}, "notes": ["The calculation keeps the crystal's symmetry, so it could miss a gap that needs orbitals or charges to order, or atoms to pair.", "The remaining notes are on the crystal's structure and ground state.", "Without a U, r²SCAN can turn an insulating sulfide or selenide with moments into a metal, as r²SCAN did GaV₄S₈ in our tests, though most such metals had no gap in HSE06 either.", "r²SCAN can give a metal moments that are too large, or that the real one lacks, and can choose the wrong order."], "structure": {"cell": {"a": 10.46}, "sites": [["Mg", "4a", 0, 0, 0], ["Cr", "16e", 0.3815, 0.3815, 0.3815], ["Se", "16e", 0.1378, 0.1378, 0.1378], ["Se", "16e", 0.6205, 0.6205, 0.6205]], "relaxed_in": "r²SCAN", "starting_structure": "a calculated one from the Alexandria database"}, "values": {"band_gap_eV": 0.0}, "ground_state": {"method": "r²SCAN", "program": "dft", "energy_above_hull_meV_per_atom": 46, "band_gap_eV": 0.0, "magnetic_order": "ferromagnetic"}, "notes_on_the_results": {"notes": ["It isn't counted as a half-metal in HSE06: the minority spin has a gap of 2.55 eV, but the Fermi level lies at or beyond its lower edge."]}, "run_times": {"this_property": ["HSE06 single point (13 atoms, 4×4×4 k-mesh, spin-polarised): 2.1 min on 16 vCPUs (AMD EPYC).", "HSE06 single point (13 atoms, 4×4×4 k-mesh, spin-polarised): 69 s on 32 vCPUs (AMD EPYC).", "PBEsol+U single point, 6 runs (13 atoms, 2×2×2 k-mesh, spin-polarised): 7 to 15 s each on 4 vCPUs (AMD EPYC), summing to 74 s.", "PBEsol+U search for the lowest filling of the orbitals (13 atoms, 2×2×2 k-mesh, spin-polarised, light settings): 6 s on 4 vCPUs (AMD EPYC).", "Together these used 75 vCPU-minutes."]}}